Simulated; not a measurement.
{"formula": "Ni2Sb3Te", "space_group": "Pm", "property": "orbital make-up of the electronic states", "method": {"name": "r²SCAN, with Löwdin's projections of the states", "program": "our DFT code", "known_error": "In our tests on 61 crystals, our DFT code and VASP agreed within 0.05 eV on a centre and 1 point on a share nine times in ten, but another choice of orbitals often changes a share by 10 to 60% of itself, and typically moves a centre by 0.1 eV, or by 0.3 for an early metal's d and 0.7 for a metal's p."}, "notes": ["Our DFT code projects the states on free atoms' orbitals, made orthogonal by Löwdin's method, and our own script averages over energy, so counts and shares are approximate.", "A shell's centre is the mean energy of the middle 80% of its filled states, over all its element's atoms, and its marks are the means around their 10% and 90% points. Its count includes its share of the bonds, so a formally empty shell has one too.", "Energies are from the Fermi level, and states are counted down to −12 eV, or −17 for Sb 5s, Sb 5p, Te 5s and Te 5p. A shell may have gaps between its marks, so its centre is a mean and needn't be a level. Weight in a distant band can pull a mark far out, and the centre too.", "Densities of states are of both spins, and are converged to about 5%, except beside narrow peaks and in dips. Those at the Fermi level are averaged over about 0.1 eV, so beside a steep edge they take in its tail.", "The rest of the states lies in shells that aren't named, such as most elements' outer s, or in no orbital, as between the atoms. Most metals' empty p shells aren't projected on, so their neighbours' counts and shares take in part of that weight.", "These states are calculated without spin–orbit coupling, which would split Sb 5p and Te 5p."], "values": {"filled_shells": {"Ni 3d": {"electrons_per_atom": 8.9, "centre_eV": -2.52, "lower_mark_eV": -3.8, "upper_mark_eV": -1.5}, "Sb 5s": {"electrons_per_atom": 1.8, "centre_eV": -9.52, "lower_mark_eV": -11.7, "upper_mark_eV": -4.5}, "Sb 5p": {"electrons_per_atom": 3.3, "centre_eV": -3.47, "lower_mark_eV": -7.3, "upper_mark_eV": -1.1}, "Te 5s": {"electrons_per_atom": 1.9, "centre_eV": -12.13, "lower_mark_eV": -13.3, "upper_mark_eV": -6.9}, "Te 5p": {"electrons_per_atom": 4.2, "centre_eV": -3.98, "lower_mark_eV": -6.8, "upper_mark_eV": -1.3}}, "states_at_the_fermi_level_per_eV_per_atom": 0.42, "mean_states_per_eV_per_atom_in_ranges_from_the_fermi_level": {"−1.5 to 0 eV": 0.43, "−0.3 to 0 eV": 0.42, "0 to 0.3 eV": 0.48, "0 to 1.5 eV": 0.49}, "shares_at_the_fermi_level_percent": {"Ni 3d": 38, "Sb 5p": 37, "Te 5p": 12, "Sb 5s": 8, "Te 5s": 2, "the rest": 4}, "states_at_the_fermi_level_per_eV_per_atom_of_its_element": {"Ni 3d": 0.48, "Sb 5s": 0.068, "Sb 5p": 0.31, "Te 5s": 0.039, "Te 5p": 0.31}}, "structure": {"cell": {"a": 5.267, "b": 3.908, "c": 6.283, "beta": 90.09}, "sites": [["Ni", "1a", 0, 0, 0], ["Ni", "1b", 0.5004, 0.5, 0.4998], ["Sb", "1a", 0.2212, 0, 0.6369], ["Sb", "1a", 0.7804, 0, 0.3649], ["Sb", "1b", 0.7269, 0.5, 0.8564], ["Te", "1b", 0.2822, 0.5, 0.1372]], "relaxed_in": "r²SCAN", "starting_structure": "a calculated one from the Open Quantum Materials Database"}, "ground_state": {"method": "r²SCAN", "program": "our DFT code", "energy_above_hull_meV_per_atom": 13, "magnetic_order": "none"}, "notes_on_the_results": {"notes": ["Within 1.5 eV of the Fermi level the density of states, per eV and atom and averaged over about 0.1 eV, is highest (0.77) at the lower end of that range. Within 1.5 eV of the Fermi level it is lowest (0.25) at −0.80 eV."]}, "run_times": {"this_property": ["Our DFT code, r²SCAN single point with density of states (6 atoms, 378 k-points, 2,431-point k-mesh for the density of states): 45 s on 16 vCPUs (AMD EPYC)."]}}